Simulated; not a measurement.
{"property": "how strain changes a hop's barrier", "host": "germanium", "formula": "Ge", "defect": "an interstitial Sn", "symbol": "Sn_i", "method": "Plane-wave PAW DFT, in a supercell of 256 sites with one k-point away from Γ, Gaussian smearing of 0.01 eV and no symmetry, at 0 K and without vibrations, dispersion or spin–orbit coupling. The starts are the lowest form and the highest saddle of the lowest path for long-range travel that a search with elastic bands had found in r²SCAN, without strain and with an older build. r²SCAN relaxed the atoms to 0.005 eV/Å without strain, and to 0.01 at each strain of the series. The saddle, to twice those forces, came from a minimum-mode search that tested its curvature and order once but not its ends, and was mostly followed by relaxations across that mode and our own Newton steps along it. HSE06 and PBEsol each moved the atoms again, without strain. Each method has its own lattice and elastic constants, and its cutoff's middle is 450 eV in r²SCAN, 390 eV in HSE06 and 390 eV in PBEsol. Each relaxed cell was searched for lower electronic states. A strained one starts from the unstrained structure and magnetic order, so another form may come lower under strain. Dipoles come from the stress less the perfect supercell's, averaged over the defect's own symmetry. Charged formation energies have Kumagai and Oba's correction, with r²SCAN's static permittivity and its slope in the strain. Their dipoles take the band edge's own slope, in place of the program's estimated offset. A barrier is a plain difference of energies.", "known_error": "This kind missed its check against measurements. The main methods missed five measured migration volumes, all small, by 93% of their mean size on average. Only one was in a host with a gap, germanium, where r²SCAN has the right sign but over twice the size. No saddle's anisotropy was checked. A migration volume can depend on the supercell's size, mostly in oxides and Ge. In r²SCAN a larger supercell changed 13 of 77 migration volumes by over 10% and 0.5 Å³, with a median of 19% among those. Ten of them were among the 32 in oxides, and two among the five in Ge.", "definitions": "Strain and stress are positive in tension. The conventional cell's a lies along x and its b in the plane of x and y, and tensors are listed as xx, yy, zz, yz, xz and xy. The elastic dipole is minus the formation energy's slope in the strain, with the atoms' chemical potentials fixed. The relaxation volume is that energy's slope in the pressure, where 1 Å³ is 6.24 meV/GPa. It's the crystal's change of volume at a fixed number of sites. An atom's listed neighbours are only its nearest, and may leave out bonds that are over about a tenth longer. A charged defect's values depend on where its electrons go, and have the Fermi level tied to the valence band's top unless they name the conduction band. Where a strain splits either edge, dipoles and slopes take its mean. Germanium's gap and conduction edge are taken at L, as in the real crystal, though a method can put Γ lower. The barrier is the saddle's energy over the lowest form's, which needn't lie beside it, and leaves out the defect's formation. The migration dipole is the saddle's less the mean over the lowest form's orientations, and a positive migration volume means that pressure raises the barrier. Under biaxial strain the crystal is a film on the named plane with a free face, and under uniaxial stress a bar along the named direction with free sides, both by linear elasticity. Slopes are for the printed orientation under each equivalent plane or direction. The series takes at each sign the one that lowers the energy most, as if the defect could turn, and does so for the form and the saddle separately, so it gives the easiest copy of this hop, which needn't be enough for long-range travel. The barrier's slopes hold only while a strain splits the lowest form's orientations by less than kT.", "notes": ["In this host relaxation volumes, and the slopes that follow from them, depend on the supercell's size. In r²SCAN a larger supercell changed 9 of 13 tested states' relaxation volumes in this host by 12 to 36%.", "In its lowest form the added Sn has taken a site of Ge, and the atom between the sites is the Ge that it ousted.", "Another saddle on the path lay within 0.15 eV of this one, and could become the highest under strain.", "Another form lay within 0.15 eV of the lowest, and could fall below it under strain.", "This charge needn't be the stable one at a given Fermi level."], "host_crystal": {"space_group": "Fd-3m", "a_b_c_Å": {"r²SCAN": [5.676, 5.676, 5.676], "HSE06": [5.686, 5.686, 5.686], "PBEsol": [5.676, 5.676, 5.676]}, "volume_per_atom_Å3": {"r²SCAN": 22.86, "HSE06": 22.98, "PBEsol": 22.85}, "bulk_modulus_GPa": {"r²SCAN": 72, "HSE06": 72, "PBEsol": 68}, "elastic_constants_in_r²SCAN_GPa": {"C11": 127, "C12": 44, "C44": 67}, "band_gap_eV": {"r²SCAN": 0.43, "HSE06": 0.74, "PBEsol": 0.09}, "gap_under_pressure_meV_per_GPa": {"r²SCAN": 46.5, "HSE06": 50.6, "PBEsol": 44.1}}, "lowest_form": {"charge": 2, "net_spin_μB": 0, "structure_in_r²SCAN": {"point_group_within_0.04_Å": "mm2", "in_words": "One Sn has 4 Ge at 2.59 to 2.71 Å and 1 Ge at 2.94 Å, and lies on a site of Ge, which in the perfect crystal has 4 neighbours at a mean 2.46 Å. One Ge lies between the sites, with 4 Ge at 2.61 to 2.62 Å, 5 Ge at 2.94 to 2.96 Å and 1 Sn at 2.94 Å.", "nearest_atoms_Å": ["Ge 1.47 0.00 0.00", "Sn -1.47 0.00 0.00", "Ge -2.87 1.54 -1.54", "Ge -2.88 -1.54 1.54", "Ge 0.08 1.57 1.57", "Ge 3.02 1.49 -1.50", "Ge 3.02 -1.50 1.49", "Ge 0.08 -1.57 -1.57", "Ge 1.53 2.94 0.00", "Ge 1.53 0.00 -2.94", "Ge 1.53 -2.94 0.00", "Ge 1.53 0.00 2.94", "Ge 4.43 0.00 0.00"]}, "Bader_charges_and_volumes_in_r²SCAN": "Sn +0.31 e and 26.9 Å³; Ge +0.28 e and 17.5 Å³", "elastic_dipole_eV": {"r²SCAN": [16.4, 15.6, 15.6, -0.5, 0.0, 0.0], "HSE06": [16.1, 15.2, 15.2, -0.5, 0.0, 0.0], "PBEsol": [15.2, 14.5, 14.5, -0.5, 0.0, 0.0]}, "relaxation_volume_Å3": {"r²SCAN": 35.5, "HSE06": 34.4, "PBEsol": 34.7}, "relaxation_volume_with_the_Fermi_level_at_the_conduction_band_Å3": {"r²SCAN": 50.4, "HSE06": 50.6, "PBEsol": 48.8}}, "saddle": {"charge": 2, "net_spin_μB": 0, "structure_in_r²SCAN": {"point_group_within_0.04_Å": "-3m", "in_words": "One Sn lies between the sites, with 2 Ge at 2.52 Å. One Ge lies between the sites, with 1 Sn at 2.52 Å and 3 Ge at 2.52 Å. A second has the same distances. A site of Ge, which in the perfect crystal has 4 neighbours at a mean 2.46 Å, is empty, with 3 Ge at 2.66 Å from its middle. A second has the same distances.", "nearest_atoms_Å": ["Ge -1.46 -1.46 1.46", "Ge 1.46 1.46 -1.46", "Sn 0.00 0.00 0.00", "Ge -0.80 2.26 -2.26", "Ge -2.26 -2.26 -0.80", "Ge 2.26 2.26 0.80", "Ge 0.80 -2.26 2.26", "Ge -2.26 0.80 2.26", "Ge 2.26 -0.80 -2.26"]}, "Bader_charges_and_volumes_in_r²SCAN": "Sn +0.38 e and 28.5 Å³; Ge -0.08 e and 21.1 Å³; Ge -0.08 e and 21.1 Å³", "elastic_dipole_eV": {"r²SCAN": [16.0, 16.0, 16.0, -2.2, -2.2, 2.2], "HSE06": [15.3, 15.3, 15.3, -1.9, -1.9, 1.9], "PBEsol": [13.3, 13.3, 13.3, 0.1, 0.1, -0.1]}, "relaxation_volume_Å3": {"r²SCAN": 35.7, "HSE06": 33.9, "PBEsol": 31.4}, "relaxation_volume_with_the_Fermi_level_at_the_conduction_band_Å3": {"r²SCAN": 50.6, "HSE06": 50.1, "PBEsol": 45.6}}, "hop": {"largest_moves_between_its_ends": "Ge by (1.2, 1.2, -1.2) Å, Ge by (1.2, 1.2, -1.2) Å and Sn by (1.2, 1.2, -1.2) Å", "barrier_eV": {"r²SCAN": 1.29, "HSE06": 1.3, "PBEsol": 1.13}, "migration_dipole_eV": {"r²SCAN": [0.1, 0.1, 0.1, -2.2, -2.2, 2.2], "HSE06": [-0.3, -0.3, -0.3, -1.9, -1.9, 1.9], "PBEsol": [-1.4, -1.4, -1.4, 0.1, 0.1, -0.1]}, "migration_volume_Å3": {"r²SCAN": 0.2, "HSE06": -0.6, "PBEsol": -3.3}, "slopes_of_the_barrier": {"meV_per_%_of_biaxial_strain": {"(0 0 1), (0 1 0), (1 0 0)": {"r²SCAN": -1, "HSE06": 3, "PBEsol": 16}}, "meV_per_%_of_strain_under_uniaxial_stress": {"[1 1 0], [1 0 -1], [0 1 -1]": {"r²SCAN": -23, "HSE06": -18, "PBEsol": 8}, "[1 -1 0], [0 1 1], [1 0 1]": {"r²SCAN": 22, "HSE06": 21, "PBEsol": 7}}}, "classical_rates_with_an_assumed_prefactor_of_1e13_per_s": {"at_400_°C": {"log10_of_hops_per_s": {"r²SCAN": 3.3, "HSE06": 3.3, "PBEsol": 4.6}, "factor_at_1_GPa_of_pressure": {"r²SCAN": 0.98, "HSE06": 1.1, "PBEsol": 1.4}, "range_of_the_methods_in_decades": 1.3}}}, "agreement_of_the_methods": "Each of the defect's volumes and slopes has 3 methods. Of the 8 that aren't close to zero, they differ on the sign of 3 (the migration volume, the biaxial slope for the barrier on (0 0 1) and the uniaxial slope for the barrier on [1 1 0]), and their range is a median 40% of the largest size.", "series_in_r²SCAN": {"hydrostatic_pressure": {"volume_change_%": [-1.5, 0.0, 1.5], "pressure_GPa": [1.12, 0.0, -1.04], "lowest_form": {"mean_distance_from_Sn_to_its_4_nearest_Ge_Å": [2.636, 2.647, 2.658]}, "saddle": {"mean_distance_from_Sn_to_its_2_nearest_Ge_Å": [2.527, 2.524, 2.521]}, "barrier_eV": [1.291, 1.292, 1.289]}, "biaxial_strain_on_(0 0 1)_unless_another_is_named": {"strain_%": [-2.0, -1.0, 0.0, 1.0, 2.0], "stress_GPa": [-3.03, -1.46, 0.0, 1.35, 2.52], "volume_change_per_unit_strain": 1.3, "lowest_form": {"plane": ["(1 0 0)", "(1 0 0)", null, "(0 0 1)", "(0 0 1)"], "mean_distance_from_Sn_to_its_4_nearest_Ge_Å": [2.629, 2.638, 2.647, 2.657, 2.668]}, "saddle": {"mean_distance_from_Sn_to_its_2_nearest_Ge_Å": [2.528, 2.526, 2.524, 2.521, 2.521]}, "barrier_eV": [1.289, 1.296, 1.292, 1.29, 1.275]}, "uniaxial_stress_along_[1 1 0]_unless_another_is_named": {"strain_%": [-1.0, 0.0, 1.0], "stress_GPa": [-1.42, 0.0, 1.34], "volume_change_per_unit_strain": 0.64, "lowest_form": {"direction": ["[0 1 1]", null, "[1 1 0]"], "mean_distance_from_Sn_to_its_4_nearest_Ge_Å": [2.642, 2.647, 2.652]}, "saddle": {"direction": ["[1 -1 0]", null, "[1 1 0]"], "mean_distance_from_Sn_to_its_2_nearest_Ge_Å": [2.52, 2.524, 2.517]}, "barrier_eV": [1.277, 1.292, 1.265]}}, "run_times": ["r²SCAN relaxation and search for lower states of the perfect supercell, in the DFT code (256 atoms): 252 s on 32 vCPUs (AMD EPYC).", "r²SCAN relaxation and search for lower states, in the DFT code (257 atoms): 371 s on 32 vCPUs (Intel Xeon).", "r²SCAN relaxations and searches for lower states under strain of the perfect supercell, in the DFT code, 6 runs (256 atoms): 372 to 753 s each on 32 vCPUs (AMD EPYC).", "r²SCAN relaxations and searches for lower states under strain, in the DFT code (257 atoms): 2,089 s on 32 vCPUs (AMD EPYC).", "r²SCAN saddle search and search for lower states, in the DFT code (257 atoms): 2,621 s on 32 vCPUs (Intel Xeon).", "r²SCAN saddle searches and searches for lower states under strain, in the DFT code (257 atoms): 3,172 s on 32 vCPUs (Intel Xeon).", "HSE06 relaxation and search for lower states of the perfect supercell, in the DFT code (256 atoms): 84 s on one H200.", "HSE06 relaxation and search for lower states, in the DFT code (257 atoms): 85 s on one H200.", "HSE06 saddle search and search for lower states, in the DFT code (257 atoms): 83 s on one H200.", "PBEsol relaxation and search for lower states of the perfect supercell, in the DFT code (256 atoms): 150 s on 32 vCPUs (AMD EPYC).", "PBEsol relaxation and search for lower states, in the DFT code (257 atoms): 344 s on 32 vCPUs (AMD EPYC).", "PBEsol saddle search and search for lower states, in the DFT code (257 atoms): 284 s on 32 vCPUs (AMD EPYC)."]}